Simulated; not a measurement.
{"material": "amorphous Sb₂₇Ge₁₇Se₅₆", "nominal_atomic_percent": {"Ge": 17.0, "Sb": 27.0, "Se": 56.0}, "how_its_cells_were_made": "A learned potential (a NEP) cooled 6 melts of about 100 atoms (starting temperature 1200 K) at 0.7 K/ps, under 0.3 GPa, and another, PET-MAD, annealed them. VASP, in r²SCAN+rVV10 without spin, then relaxed each glass's atoms and volume at 0 K. The melts were cooled under a load, which was chosen to bring six trial glasses near their measured densities. So fast a quench leaves more disorder than a real glass has, and the composition may really crystallise or unmix.", "cell": "Number 2 of 6. One cell's values scatter about the glass's.", "atoms_in_the_cell": {"Ge": 17, "Sb": 28, "Se": 57}, "structure": {"method": "A learned potential's quench, last relaxed in r²SCAN+rVV10 by our DFT code.", "cubic_cell_side_angstrom": 14.55, "positions_angstrom": {"Ge": [[9.54, 6.44, 0.97], [3.74, 11.32, 3.8], [7.67, 14.17, 9.69], [2.16, 2.5, 11.26], [1.85, 10.99, 9.65], [6.41, 7.23, 7.08], [13.97, 4.14, 11.86], [7.55, 3.84, 14.12], [12.62, 10.06, 1.0], [10.68, 4.91, 12.79], [13.16, 0.35, 4.71], [6.24, 11.06, 3.94], [10.71, 8.09, 3.41], [12.98, 1.97, 9.68], [0.23, 3.86, 2.33], [6.93, 6.99, 13.14], [9.3, 6.02, 6.09]], "Sb": [[6.94, 4.32, 8.89], [4.32, 14.24, 11.51], [14.2, 7.77, 8.58], [7.66, 0.16, 13.41], [2.42, 3.0, 7.7], [5.92, 13.84, 6.48], [1.54, 11.12, 0.72], [6.55, 0.4, 3.8], [11.56, 14.53, 7.75], [13.38, 11.55, 12.09], [12.73, 0.92, 2.11], [6.64, 8.36, 3.81], [10.3, 11.24, 0.34], [3.33, 2.17, 3.86], [0.51, 0.36, 10.27], [9.91, 0.19, 1.95], [3.04, 7.44, 10.32], [10.09, 11.53, 8.96], [4.53, 8.03, 1.83], [1.96, 6.0, 4.94], [9.42, 5.75, 9.52], [7.46, 10.29, 9.28], [5.04, 10.09, 12.53], [10.97, 9.82, 11.04], [0.83, 13.3, 13.54], [1.04, 13.01, 6.69], [3.06, 4.48, 0.67], [13.92, 8.99, 4.81]], "Se": [[2.83, 5.62, 7.31], [11.34, 9.36, 5.26], [4.0, 7.64, 12.74], [9.6, 7.04, 13.0], [8.63, 8.17, 6.91], [7.96, 0.64, 7.59], [9.62, 13.39, 10.74], [7.29, 11.65, 5.98], [7.06, 4.98, 6.21], [13.13, 1.97, 12.28], [9.05, 1.11, 4.18], [3.36, 11.89, 6.09], [13.95, 6.47, 5.48], [12.47, 3.5, 2.43], [11.8, 12.99, 13.59], [10.57, 12.35, 2.69], [1.04, 3.49, 4.66], [14.0, 11.54, 2.26], [10.26, 3.7, 10.83], [6.89, 1.34, 11.2], [3.97, 3.11, 9.75], [1.51, 2.34, 1.04], [13.79, 9.4, 13.62], [13.89, 4.3, 9.51], [12.85, 5.68, 13.23], [12.85, 1.91, 6.49], [7.58, 9.68, 11.81], [0.74, 8.92, 10.75], [2.38, 14.51, 8.36], [4.79, 8.26, 5.76], [12.6, 7.83, 2.0], [10.14, 5.81, 3.91], [10.77, 4.86, 7.48], [13.26, 13.12, 9.18], [5.76, 9.88, 0.54], [5.93, 6.74, 9.36], [3.4, 1.51, 13.07], [1.04, 5.95, 1.57], [2.68, 9.2, 3.34], [3.03, 12.8, 2.1], [2.59, 12.12, 11.99], [1.68, 4.65, 12.38], [5.99, 12.46, 9.54], [6.59, 4.68, 12.11], [6.49, 1.93, 0.43], [4.48, 2.37, 6.19], [11.77, 7.91, 9.51], [14.39, 9.95, 7.22], [0.97, 14.46, 4.53], [3.96, 9.66, 9.36], [6.84, 12.83, 2.38], [7.09, 5.71, 1.01], [9.86, 3.35, 14.41], [9.0, 8.8, 1.88], [12.09, 13.0, 5.61], [5.58, 13.17, 13.54], [4.41, 4.35, 2.98]]}}, "density": {"method": "The volume that VASP's r²SCAN+rVV10 gave after the learned potential's quench.", "known_error": "It was about 4% under the measured density in 32 chalcogenide glasses and films.", "g_per_cm3": 4.93}, "thermal_conductivity": {"method": "Calculated by the harmonic theory of Allen and Feldman, in r²SCAN+rVV10 without spin, by our plane-wave PAW DFT code. That relaxed the cell's atoms again at its volume, to 0.003 eV/Å, and found its force constants by perturbation theory, at 300 eV and Γ. They were interpolated to 4×4×4 wavevectors. The long-ranged forces of the Born charges are left out in this cell, where the filled and empty levels at that k-point, which may be a defect's, lie within 0.5 eV, and the levels there are smeared by 0.05 eV. A mode's diffusivity sums its couplings to the others by the heat flux, and we gave that sum's delta function a Gaussian's standard deviation of 0.35 meV, which is four spacings of the lower half of the modes. The modes have Bose–Einstein statistics, and the structure is frozen at every temperature. Anharmonicity, the long free paths of sound waves, any electrons' heat and a film's interfaces are left out.", "known_error": "It usually reads low, and it failed its check on changes. For about 35 chalcogenide glasses and films at room temperature, it gave a median of about 0.75 of the measured value, and 0.6 to 1.15 for eight in ten. Most bulk selenides read about 0.7, as did Ge₂Sb₂Te₅, the best-measured film, while one laboratory's films and two Te-rich glasses mostly read high. It followed the changes among bulk Ge–Ga–Se glasses, but among like tellurides it did worse than assuming none. Other temperatures are unchecked, and many such glasses soften or crystallise below 600 K.", "at_300_k_w_per_m_k": 0.135, "along_x_y_and_z_at_300_k_w_per_m_k": [0.138, 0.112, 0.155], "by_temperature_w_per_m_k": {"100 K": 0.124, "150 K": 0.13, "200 K": 0.133, "250 K": 0.134, "300 K": 0.135, "400 K": 0.136, "500 K": 0.136, "600 K": 0.136}}, "run_times": ["r²SCAN+rVV10 relaxation, perturbation theory and Allen–Feldman sums in our DFT code (102 atoms): 960 s on 16 vCPUs (AMD EPYC)."]}